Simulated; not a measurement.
{"formula": "CaAu2Bi", "space_group": "Amm2", "property": "Bader charges", "method": {"name": "r²SCAN, with Bader's analysis of the density", "program": "our DFT code", "known_error": "In our tests on over 100 crystals, our DFT code's and VASP's mean charges of an element differed by 0.01 e in the median, and by about 0.3 e at most, in perchlorates, where our DFT code's match a calculation with all the electrons."}, "notes": ["Sites are numbered by element in the order of the structure's list, and are given only where an element's atoms differ by 0.05 e or more.", "A Bader charge is not an oxidation state: in a salt it's usually smaller, and in an alloy it also counts how the atoms share the space.", "Our own script averages the atoms' charges, and gives any maximum of the density on a bond between two like atoms of a non-metal or metalloid to those atoms.", "Electrons between the atoms, as in an electride, count as an atom's unless the density has a maximum there.", "The values leave out spin–orbit coupling."], "structure": {"cell": {"a": 4.407, "b": 4.085, "c": 10.871}, "sites": [["Ca", "2a", 0, 0, 0], ["Au", "2a", 0, 0, 0.2796], ["Au", "2b", 0.5, 0, 0.4431], ["Bi", "2b", 0.5, 0, 0.7111]], "relaxed_in": "r²SCAN", "starting_structure": "a calculated one from the Open Quantum Materials Database"}, "values": {"mean_charges_e": {"Ca": 1.45, "Au": -0.87, "Bi": 0.28}, "charges_of_unlike_sites_e": {"Au1": -0.8, "Au2": -0.93}, "mean_basin_volumes_Å3": {"Ca": 14.0, "Au": 27.6, "Bi": 28.6}}, "ground_state": {"method": "r²SCAN", "program": "our DFT code", "energy_above_hull_meV_per_atom": 114, "magnetic_order": "none"}, "run_times": {"this_property": ["Our DFT code, r²SCAN single point with Bader charges (4 atoms, 2,112 k-points): 76 s on 4 vCPUs (Intel Xeon)."]}}